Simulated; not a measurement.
{"formula": "Ca2MnIr3Ga4", "space_group": "P-4m2", "property": "magnetic ground state among collinear orders", "method": {"name": "r²SCAN", "program": "dft", "known_error": "On metals of V to Ni other than oxides and halides in our tests, it told rightly whether a magnet has a net moment or is an antiferromagnet in 82 of 96, made strong magnets' net moments 14% too large on average, and gave moments to 13 of 22 that have no magnetic order. Its competing phases and elements may have used any of our builds. Put on one zero, their energies agreed within 0.13 meV per atom in nine of ten, but about one magnetic run in fifty ended in another state."}, "notes": ["The moments are spins alone, and a site's is that within a sphere whose radius is about 0.4 of its atom's shortest bond.", "The values with spin–orbit coupling rest on a further run, with no atom moved and the spins started along c. All the others leave it out.", "Plain r²SCAN's moments in the antiferromagnetic metals that we tested were about right where the measured ones are large, but 1 to 2 μB too high where those are about 2 μB or less. Plain r²SCAN also gives moments, small or large, to many metals that have no magnetic order."], "caution": "Some of these results are doubtful; see the notes after them.", "values": {"magnetic_order": "antiferromagnetic", "kind_of_order_is_decided_in_this_method": true, "net_moment_μB_per_formula_unit": 0.0, "site_moments_μB": {"Mn": [3.8, -3.8]}, "with_spin_orbit": {"sizes_of_spin_moments_μB": {"Mn": 3.79}}, "without_it_on_the_same_k_points": {"sizes_of_spin_moments_μB": {"Mn": 3.8}}, "list_of_orders": [{"order": "the ground state's order (spins opposed in half of the Mn–Mn pairs at 4.06 Å and all at 11.00 Å)", "energy_meV_per_magnetic_atom": -61}, {"order": "spins opposed in half of the Mn–Mn pairs at 4.06 Å and none at 11.00 Å", "energy_meV_per_magnetic_atom": -55}, {"order": "parallel spins", "energy_meV_per_magnetic_atom": 0}, {"order": "spins opposed in none of the Mn–Mn pairs at 4.06 Å and all at 11.00 Å", "energy_meV_per_magnetic_atom": 16.2}, {"order": "spins opposed in all of the Mn–Mn pairs at 4.06 Å and all at 11.00 Å", "energy_meV_per_magnetic_atom": 48}]}, "structure": {"cell": {"a": 4.069, "c": 10.99}, "sites": [["Ca", "2g", 0, 0.5, 0.2585], ["Mn", "1a", 0, 0, 0], ["Ir", "1b", 0.5, 0.5, 0], ["Ir", "2g", 0, 0.5, 0.6343], ["Ga", "1c", 0.5, 0.5, 0.5], ["Ga", "1d", 0, 0, 0.5], ["Ga", "2g", 0, 0.5, 0.8604]], "relaxed_in": "r²SCAN", "starting_structure": "a calculated one from the Alexandria database"}, "ground_state": {"method": "r²SCAN", "program": "dft", "energy_above_hull_meV_per_atom": 59}, "notes_on_the_results": {"notes": ["By their coarse meshes of k-points, the list's energies can be several meV off.", "Spins are opposed in half of the Mn–Mn pairs at 4.07 Å and in all at 5.75 Å. The spins form alternating (101) layers, 3.8 Å apart.", "This is the lowest state found from six collinear starts. The list's distances and energies, per Mn, are from rougher runs with fewer k-points, on the structure relaxed from parallel spins. With the two compared states relaxed and with the full k-points, this state lies 74 meV per Mn below parallel spins. The list leaves out further states, from +52 up.", "In its magnetic order, a distortion strains the crystal by up to 0.6%, which is averaged out in the structure that is given."]}}